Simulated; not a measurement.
{"series": "Oxygen vacancies in whole cells of amorphous InGaZnO₄", "what_changes": "its density, by the room that its melt was given", "about": "These values are gathered from the members' own records, and the series may have further members that aren't given here. A pair of members is compared in the methods that have both. The methods disagree on it if two put it in opposite orders, each by more than any stated margin, and it's otherwise too close to tell if one is within that margin. Signs are counted likewise. A percentage is null where the mean size is within the margin. Agreement between methods doesn't show that they're right.", "quantities": [{"quantity": "the mean over cells of the level (+2/0) between a cell's lowest forms, from the conduction edge, in eV", "methods_and_checks": ["Plane-wave PAW DFT, in periodic amorphous cells of about 72 metal atoms that a learned potential quenched and r²SCAN relaxed. r²SCAN found the structures, and the hybrids are single points there. DD-PBE0 has 1/ε∞ of exact exchange, and HISS is a double range-separated hybrid. \"HSE06, relaxed\" is no single point, but has each structure converged again in HSE06. The hybrids ran only at each cell's weightiest sites and saddles, of which there are mostly 10 to 25. The ionised vacancy's lowest site is the lowest of a search with a short anneal, net of any lasting gain that was found in the glass, and without changes that span the cell, which can lie lower. A neutral form counts only if it keeps its electrons, though one that gives them to the conduction band may lie lower. The methods share their cells, so they can agree on a difference that is only the cells' scatter, and the margin is only about one standard error of a difference. A formation energy has the Fermi level at the same method's conduction edge, with the atoms at rest, counts O from ½O₂ and H from ½H₂, and has Kumagai and Oba's correction for a charge's images, as the mean over the cell's converged structures at that charge. The level is the Fermi level at which the lowest forms that were found at the two charges tie, wherever they lie in the cell. It's counted from that edge, so one in the gap is negative. We found no measured thermodynamic level or formation energy of this defect in an amorphous film, so those and their trends with composition are unchecked. In crystalline ZnO, each method makes the vacancy deep, with no stable +1 charge, as is observed. Its filled level's depth there was 32% (1.0 eV) less than its absorption peak's energy in HSE06, which misses our bar of 0.8 eV, and 9 to 11% less in DD-PBE0 and HISS. With no bar set, 53 neutral vacancies' filled levels in amorphous InGaZnO₄ were compared with the mean optical depths of states in two sorts of transistor, which were put down to vacancies only by comparison with DFT. On average HSE06's were 17 and 31% too shallow, DD-PBE0's 36 and 13% too deep, and HISS's within 15%. HSE06's gap of amorphous InGaZnO₄ is 21% under measured ones, and DD-PBE0's and HISS's are 8 to 9% over."], "members": [{"member": "5.84 g/cm³, cooled at 10 K/ps", "note": "8 cells have it, and the standard error is about 0.03.", "r²SCAN": 0.42, "HSE06": 0.2, "DD-PBE0": -0.19, "HISS": -0.1, "HSE06, relaxed": 0.17}, {"member": "5.53 g/cm³, cooled at 10 K/ps", "note": "8 cells have it, and the standard error is about 0.04.", "r²SCAN": 0.21, "HSE06": -0.02, "DD-PBE0": -0.46, "HISS": -0.25, "HSE06, relaxed": -0.05}, {"member": "5.24 g/cm³, cooled at 10 K/ps", "note": "8 cells have it, and the standard error is about 0.05.", "r²SCAN": 0.22, "HSE06": -0.01, "DD-PBE0": -0.5, "HISS": -0.27, "HSE06, relaxed": -0.05}, {"member": "4.75 g/cm³, cooled at 10 K/ps", "note": "8 cells have it, and the standard error is about 0.02.", "r²SCAN": 0.0, "HSE06": -0.21, "DD-PBE0": -0.79, "HISS": -0.45, "HSE06, relaxed": -0.24}], "agreement": {"margin": 0.07, "all methods": {"on_each_member's_sign": {"agree": 0, "disagree": 3, "too_close_to_tell": 1}, "on_each_pair's_order": {"agree": 5, "disagree": 0, "too_close_to_tell": 1}}, "HSE06 against r²SCAN": {"on_each_member's_sign": {"agree": 1, "disagree": 0, "too_close_to_tell": 3}, "on_each_pair's_order": {"agree": 5, "disagree": 0, "too_close_to_tell": 1}, "mean_difference": -0.222, "mean_absolute_difference_as_percent_of_the_mean_size": 104.7, "mean_absolute_difference_in_changes_between_members_as_percent_of_their_mean_size": 5.5}, "DD-PBE0 against r²SCAN": {"on_each_member's_sign": {"agree": 0, "disagree": 3, "too_close_to_tell": 1}, "on_each_pair's_order": {"agree": 5, "disagree": 0, "too_close_to_tell": 1}, "mean_difference": -0.698, "mean_absolute_difference_as_percent_of_the_mean_size": 328.2, "mean_absolute_difference_in_changes_between_members_as_percent_of_their_mean_size": 46.5}, "HISS against r²SCAN": {"on_each_member's_sign": {"agree": 0, "disagree": 3, "too_close_to_tell": 1}, "on_each_pair's_order": {"agree": 5, "disagree": 0, "too_close_to_tell": 1}, "mean_difference": -0.48, "mean_absolute_difference_as_percent_of_the_mean_size": 225.9, "mean_absolute_difference_in_changes_between_members_as_percent_of_their_mean_size": 18.9}, "HSE06, relaxed against r²SCAN": {"on_each_member's_sign": {"agree": 1, "disagree": 0, "too_close_to_tell": 3}, "on_each_pair's_order": {"agree": 5, "disagree": 0, "too_close_to_tell": 1}, "mean_difference": -0.255, "mean_absolute_difference_as_percent_of_the_mean_size": 120.0, "mean_absolute_difference_in_changes_between_members_as_percent_of_their_mean_size": 7.9}}}, {"quantity": "the mean over cells of a cell's lowest formation energy at charge +2, with the Fermi level at the conduction edge, in eV", "methods_and_checks": ["Plane-wave PAW DFT, in periodic amorphous cells of about 72 metal atoms that a learned potential quenched and r²SCAN relaxed. r²SCAN found the structures, and the hybrids are single points there. DD-PBE0 has 1/ε∞ of exact exchange, and HISS is a double range-separated hybrid. \"HSE06, relaxed\" is no single point, but has each structure converged again in HSE06. The hybrids ran only at each cell's weightiest sites and saddles, of which there are mostly 10 to 25. The ionised vacancy's lowest site is the lowest of a search with a short anneal, net of any lasting gain that was found in the glass, and without changes that span the cell, which can lie lower. A neutral form counts only if it keeps its electrons, though one that gives them to the conduction band may lie lower. The methods share their cells, so they can agree on a difference that is only the cells' scatter, and the margin is only about one standard error of a difference. A formation energy has the Fermi level at the same method's conduction edge, with the atoms at rest, counts O from ½O₂ and H from ½H₂, and has Kumagai and Oba's correction for a charge's images, as the mean over the cell's converged structures at that charge. The level is the Fermi level at which the lowest forms that were found at the two charges tie, wherever they lie in the cell. It's counted from that edge, so one in the gap is negative. We found no measured thermodynamic level or formation energy of this defect in an amorphous film, so those and their trends with composition are unchecked. In crystalline ZnO, each method makes the vacancy deep, with no stable +1 charge, as is observed. Its filled level's depth there was 32% (1.0 eV) less than its absorption peak's energy in HSE06, which misses our bar of 0.8 eV, and 9 to 11% less in DD-PBE0 and HISS. With no bar set, 53 neutral vacancies' filled levels in amorphous InGaZnO₄ were compared with the mean optical depths of states in two sorts of transistor, which were put down to vacancies only by comparison with DFT. On average HSE06's were 17 and 31% too shallow, DD-PBE0's 36 and 13% too deep, and HISS's within 15%. HSE06's gap of amorphous InGaZnO₄ is 21% under measured ones, and DD-PBE0's and HISS's are 8 to 9% over."], "members": [{"member": "5.84 g/cm³, cooled at 10 K/ps", "note": "8 cells have it, and the standard error is about 0.07.", "r²SCAN": 1.94, "HSE06": 2.11, "DD-PBE0": 2.94, "HISS": 3.02, "HSE06, relaxed": 2.16}, {"member": "5.53 g/cm³, cooled at 10 K/ps", "note": "8 cells have it, and the standard error is about 0.06.", "r²SCAN": 2.27, "HSE06": 2.5, "DD-PBE0": 3.45, "HISS": 3.33, "HSE06, relaxed": 2.56}, {"member": "5.24 g/cm³, cooled at 10 K/ps", "note": "8 cells have it, and the standard error is about 0.09.", "r²SCAN": 2.18, "HSE06": 2.37, "DD-PBE0": 3.44, "HISS": 3.23, "HSE06, relaxed": 2.45}, {"member": "4.75 g/cm³, cooled at 10 K/ps", "note": "8 cells have it, and the standard error is about 0.05.", "r²SCAN": 2.59, "HSE06": 2.81, "DD-PBE0": 4.11, "HISS": 3.65, "HSE06, relaxed": 2.87}], "agreement": {"margin": 0.13, "all methods": {"on_each_member's_sign": {"agree": 4, "disagree": 0}, "on_each_pair's_order": {"agree": 5, "disagree": 0, "too_close_to_tell": 1}}, "HSE06 against r²SCAN": {"on_each_member's_sign": {"agree": 4, "disagree": 0}, "on_each_pair's_order": {"agree": 5, "disagree": 0, "too_close_to_tell": 1}, "mean_difference": 0.203, "mean_absolute_difference_as_percent_of_the_mean_size": 9.0, "mean_absolute_difference_in_changes_between_members_as_percent_of_their_mean_size": 10.3}, "DD-PBE0 against r²SCAN": {"on_each_member's_sign": {"agree": 4, "disagree": 0}, "on_each_pair's_order": {"agree": 5, "disagree": 0, "too_close_to_tell": 1}, "mean_difference": 1.24, "mean_absolute_difference_as_percent_of_the_mean_size": 55.2, "mean_absolute_difference_in_changes_between_members_as_percent_of_their_mean_size": 80.4}, "HISS against r²SCAN": {"on_each_member's_sign": {"agree": 4, "disagree": 0}, "on_each_pair's_order": {"agree": 5, "disagree": 0, "too_close_to_tell": 1}, "mean_difference": 1.06, "mean_absolute_difference_as_percent_of_the_mean_size": 47.3, "mean_absolute_difference_in_changes_between_members_as_percent_of_their_mean_size": 4.4}, "HSE06, relaxed against r²SCAN": {"on_each_member's_sign": {"agree": 4, "disagree": 0}, "on_each_pair's_order": {"agree": 5, "disagree": 0, "too_close_to_tell": 1}, "mean_difference": 0.265, "mean_absolute_difference_as_percent_of_the_mean_size": 11.8, "mean_absolute_difference_in_changes_between_members_as_percent_of_their_mean_size": 10.8}}}, {"quantity": "the mean over cells of a cell's lowest formation energy at charge 0, with the Fermi level at the conduction edge, in eV", "methods_and_checks": ["Plane-wave PAW DFT, in periodic amorphous cells of about 72 metal atoms that a learned potential quenched and r²SCAN relaxed. r²SCAN found the structures, and the hybrids are single points there. DD-PBE0 has 1/ε∞ of exact exchange, and HISS is a double range-separated hybrid. \"HSE06, relaxed\" is no single point, but has each structure converged again in HSE06. The hybrids ran only at each cell's weightiest sites and saddles, of which there are mostly 10 to 25. The ionised vacancy's lowest site is the lowest of a search with a short anneal, net of any lasting gain that was found in the glass, and without changes that span the cell, which can lie lower. A neutral form counts only if it keeps its electrons, though one that gives them to the conduction band may lie lower. The methods share their cells, so they can agree on a difference that is only the cells' scatter, and the margin is only about one standard error of a difference. A formation energy has the Fermi level at the same method's conduction edge, with the atoms at rest, counts O from ½O₂ and H from ½H₂, and has Kumagai and Oba's correction for a charge's images, as the mean over the cell's converged structures at that charge. The level is the Fermi level at which the lowest forms that were found at the two charges tie, wherever they lie in the cell. It's counted from that edge, so one in the gap is negative. We found no measured thermodynamic level or formation energy of this defect in an amorphous film, so those and their trends with composition are unchecked. In crystalline ZnO, each method makes the vacancy deep, with no stable +1 charge, as is observed. Its filled level's depth there was 32% (1.0 eV) less than its absorption peak's energy in HSE06, which misses our bar of 0.8 eV, and 9 to 11% less in DD-PBE0 and HISS. With no bar set, 53 neutral vacancies' filled levels in amorphous InGaZnO₄ were compared with the mean optical depths of states in two sorts of transistor, which were put down to vacancies only by comparison with DFT. On average HSE06's were 17 and 31% too shallow, DD-PBE0's 36 and 13% too deep, and HISS's within 15%. HSE06's gap of amorphous InGaZnO₄ is 21% under measured ones, and DD-PBE0's and HISS's are 8 to 9% over."], "members": [{"member": "5.84 g/cm³, cooled at 10 K/ps", "note": "8 cells have it, and the standard error is about 0.08.", "r²SCAN": 2.78, "HSE06": 2.51, "DD-PBE0": 2.55, "HISS": 2.82, "HSE06, relaxed": 2.5}, {"member": "5.53 g/cm³, cooled at 10 K/ps", "note": "8 cells have it, and the standard error is about 0.06.", "r²SCAN": 2.68, "HSE06": 2.46, "DD-PBE0": 2.54, "HISS": 2.82, "HSE06, relaxed": 2.46}, {"member": "5.24 g/cm³, cooled at 10 K/ps", "note": "8 cells have it, and the standard error is about 0.07.", "r²SCAN": 2.62, "HSE06": 2.35, "DD-PBE0": 2.45, "HISS": 2.68, "HSE06, relaxed": 2.36}, {"member": "4.75 g/cm³, cooled at 10 K/ps", "note": "8 cells have it, and the standard error is about 0.04.", "r²SCAN": 2.59, "HSE06": 2.39, "DD-PBE0": 2.53, "HISS": 2.74, "HSE06, relaxed": 2.38}], "agreement": {"margin": 0.12, "all methods": {"on_each_member's_sign": {"agree": 4, "disagree": 0}, "on_each_pair's_order": {"agree": 0, "disagree": 0, "too_close_to_tell": 6}}, "HSE06 against r²SCAN": {"on_each_member's_sign": {"agree": 4, "disagree": 0}, "on_each_pair's_order": {"agree": 1, "disagree": 0, "too_close_to_tell": 5}, "mean_difference": -0.24, "mean_absolute_difference_as_percent_of_the_mean_size": 9.0, "mean_absolute_difference_in_changes_between_members_as_percent_of_their_mean_size": null}, "DD-PBE0 against r²SCAN": {"on_each_member's_sign": {"agree": 4, "disagree": 0}, "on_each_pair's_order": {"agree": 0, "disagree": 0, "too_close_to_tell": 6}, "mean_difference": -0.15, "mean_absolute_difference_as_percent_of_the_mean_size": 5.6, "mean_absolute_difference_in_changes_between_members_as_percent_of_their_mean_size": null}, "HISS against r²SCAN": {"on_each_member's_sign": {"agree": 4, "disagree": 0}, "on_each_pair's_order": {"agree": 1, "disagree": 0, "too_close_to_tell": 5}, "mean_difference": 0.0975, "mean_absolute_difference_as_percent_of_the_mean_size": 3.7, "mean_absolute_difference_in_changes_between_members_as_percent_of_their_mean_size": null}, "HSE06, relaxed against r²SCAN": {"on_each_member's_sign": {"agree": 4, "disagree": 0}, "on_each_pair's_order": {"agree": 1, "disagree": 0, "too_close_to_tell": 5}, "mean_difference": -0.243, "mean_absolute_difference_as_percent_of_the_mean_size": 9.1, "mean_absolute_difference_in_changes_between_members_as_percent_of_their_mean_size": null}}}, {"quantity": "the mean over cells of the long-range barrier at charge +2, in eV", "methods_and_checks": ["Plane-wave PAW DFT, in periodic amorphous cells of about 72 metal atoms that a learned potential quenched and r²SCAN relaxed. r²SCAN found the structures, and the hybrids are single points there. DD-PBE0 has 1/ε∞ of exact exchange, and HISS is a double range-separated hybrid. \"HSE06, relaxed\" is no single point, but has each structure converged again in HSE06. The hybrids ran only at each cell's weightiest sites and saddles, of which there are mostly 10 to 25. The ionised vacancy's lowest site is the lowest of a search with a short anneal, net of any lasting gain that was found in the glass, and without changes that span the cell, which can lie lower. A neutral form counts only if it keeps its electrons, though one that gives them to the conduction band may lie lower. The methods share their cells, so they can agree on a difference that is only the cells' scatter, and the margin is only about one standard error of a difference. D is the diffusivity of one defect of charge +2 on a cell's network of hops, and the barrier is that of the lowest way across it. D is the vacancy's, as the net flow of O that it carries, and not a tracer's. D at the edge is for the Fermi level at the conduction edge, if the ionised vacancy freely becomes the cell's lowest neutral one, which is assumed not to move. That one's hops would raise it, and a lower neutral form would lower it. It leaves out the charge +1, and the change in vibrations between those two. We found no measured barrier or rate that is known to be this defect's, so these values are unchecked. Models of films' anneals and transistors' drift that were built on like calculations have missed their tests against measurements."], "members": [{"member": "5.84 g/cm³, cooled at 10 K/ps", "note": "8 cells have it, and the standard error is about 0.06.", "r²SCAN": 1.35, "HSE06": 1.43, "DD-PBE0": 1.46, "HISS": 1.6, "HSE06, relaxed": 1.43}, {"member": "5.53 g/cm³, cooled at 10 K/ps", "note": "8 cells have it, and the standard error is about 0.06.", "r²SCAN": 1.39, "HSE06": 1.43, "DD-PBE0": 1.48, "HISS": 1.69, "HSE06, relaxed": 1.43}, {"member": "5.24 g/cm³, cooled at 10 K/ps", "note": "8 cells have it, and the standard error is about 0.09.", "r²SCAN": 1.6, "HSE06": 1.7, "DD-PBE0": 1.75, "HISS": 1.87, "HSE06, relaxed": 1.69}, {"member": "4.75 g/cm³, cooled at 10 K/ps", "note": "8 cells have it, and the standard error is about 0.07.", "r²SCAN": 1.5, "HSE06": 1.6, "DD-PBE0": 1.67, "HISS": 1.74, "HSE06, relaxed": 1.6}], "agreement": {"margin": 0.12, "all methods": {"on_each_member's_sign": {"agree": 4, "disagree": 0}, "on_each_pair's_order": {"agree": 3, "disagree": 0, "too_close_to_tell": 3}}, "HSE06 against r²SCAN": {"on_each_member's_sign": {"agree": 4, "disagree": 0}, "on_each_pair's_order": {"agree": 3, "disagree": 0, "too_close_to_tell": 3}, "mean_difference": 0.08, "mean_absolute_difference_as_percent_of_the_mean_size": 5.5, "mean_absolute_difference_in_changes_between_members_as_percent_of_their_mean_size": 23.3}, "DD-PBE0 against r²SCAN": {"on_each_member's_sign": {"agree": 4, "disagree": 0}, "on_each_pair's_order": {"agree": 3, "disagree": 0, "too_close_to_tell": 3}, "mean_difference": 0.13, "mean_absolute_difference_as_percent_of_the_mean_size": 8.9, "mean_absolute_difference_in_changes_between_members_as_percent_of_their_mean_size": 32.6}, "HISS against r²SCAN": {"on_each_member's_sign": {"agree": 4, "disagree": 0}, "on_each_pair's_order": {"agree": 3, "disagree": 0, "too_close_to_tell": 3}, "mean_difference": 0.265, "mean_absolute_difference_as_percent_of_the_mean_size": 18.2, "mean_absolute_difference_in_changes_between_members_as_percent_of_their_mean_size": 23.3}, "HSE06, relaxed against r²SCAN": {"on_each_member's_sign": {"agree": 4, "disagree": 0}, "on_each_pair's_order": {"agree": 3, "disagree": 0, "too_close_to_tell": 3}, "mean_difference": 0.0775, "mean_absolute_difference_as_percent_of_the_mean_size": 5.3, "mean_absolute_difference_in_changes_between_members_as_percent_of_their_mean_size": 22.1}}}, {"quantity": "the mean over cells of the formation energy at charge +2 at the top of the lowest way of hops across a cell, with the Fermi level at the conduction edge, in eV", "methods_and_checks": ["Plane-wave PAW DFT, in periodic amorphous cells of about 72 metal atoms that a learned potential quenched and r²SCAN relaxed. r²SCAN found the structures, and the hybrids are single points there. DD-PBE0 has 1/ε∞ of exact exchange, and HISS is a double range-separated hybrid. \"HSE06, relaxed\" is no single point, but has each structure converged again in HSE06. The hybrids ran only at each cell's weightiest sites and saddles, of which there are mostly 10 to 25. The ionised vacancy's lowest site is the lowest of a search with a short anneal, net of any lasting gain that was found in the glass, and without changes that span the cell, which can lie lower. A neutral form counts only if it keeps its electrons, though one that gives them to the conduction band may lie lower. The methods share their cells, so they can agree on a difference that is only the cells' scatter, and the margin is only about one standard error of a difference. A formation energy has the Fermi level at the same method's conduction edge, with the atoms at rest, counts O from ½O₂ and H from ½H₂, and has Kumagai and Oba's correction for a charge's images, as the mean over the cell's converged structures at that charge. The level is the Fermi level at which the lowest forms that were found at the two charges tie, wherever they lie in the cell. It's counted from that edge, so one in the gap is negative. We found no measured barrier or rate that is known to be this defect's, so these values are unchecked. Models of films' anneals and transistors' drift that were built on like calculations have missed their tests against measurements."], "members": [{"member": "5.84 g/cm³, cooled at 10 K/ps", "note": "8 cells have it, and the standard error is about 0.07.", "r²SCAN": 3.29, "HSE06": 3.54, "DD-PBE0": 4.4, "HISS": 4.61, "HSE06, relaxed": 3.59}, {"member": "5.53 g/cm³, cooled at 10 K/ps", "note": "8 cells have it, and the standard error is about 0.05.", "r²SCAN": 3.66, "HSE06": 3.92, "DD-PBE0": 4.93, "HISS": 5.03, "HSE06, relaxed": 3.99}, {"member": "5.24 g/cm³, cooled at 10 K/ps", "note": "8 cells have it, and the standard error is about 0.10.", "r²SCAN": 3.78, "HSE06": 4.07, "DD-PBE0": 5.19, "HISS": 5.1, "HSE06, relaxed": 4.14}, {"member": "4.75 g/cm³, cooled at 10 K/ps", "note": "8 cells have it, and the standard error is about 0.07.", "r²SCAN": 4.09, "HSE06": 4.41, "DD-PBE0": 5.78, "HISS": 5.39, "HSE06, relaxed": 4.47}], "agreement": {"margin": 0.14, "all methods": {"on_each_member's_sign": {"agree": 4, "disagree": 0}, "on_each_pair's_order": {"agree": 5, "disagree": 0, "too_close_to_tell": 1}}, "HSE06 against r²SCAN": {"on_each_member's_sign": {"agree": 4, "disagree": 0}, "on_each_pair's_order": {"agree": 5, "disagree": 0, "too_close_to_tell": 1}, "mean_difference": 0.28, "mean_absolute_difference_as_percent_of_the_mean_size": 7.6, "mean_absolute_difference_in_changes_between_members_as_percent_of_their_mean_size": 9.5}, "DD-PBE0 against r²SCAN": {"on_each_member's_sign": {"agree": 4, "disagree": 0}, "on_each_pair's_order": {"agree": 5, "disagree": 0, "too_close_to_tell": 1}, "mean_difference": 1.37, "mean_absolute_difference_as_percent_of_the_mean_size": 37.0, "mean_absolute_difference_in_changes_between_members_as_percent_of_their_mean_size": 74.6}, "HISS against r²SCAN": {"on_each_member's_sign": {"agree": 4, "disagree": 0}, "on_each_pair's_order": {"agree": 5, "disagree": 0, "too_close_to_tell": 1}, "mean_difference": 1.33, "mean_absolute_difference_as_percent_of_the_mean_size": 35.8, "mean_absolute_difference_in_changes_between_members_as_percent_of_their_mean_size": 8.3}, "HSE06, relaxed against r²SCAN": {"on_each_member's_sign": {"agree": 4, "disagree": 0}, "on_each_pair's_order": {"agree": 5, "disagree": 0, "too_close_to_tell": 1}, "mean_difference": 0.342, "mean_absolute_difference_as_percent_of_the_mean_size": 9.2, "mean_absolute_difference_in_changes_between_members_as_percent_of_their_mean_size": 10.7}}}, {"quantity": "the mean over cells of log10 of D, in cm²/s, at 300 °C", "methods_and_checks": ["Plane-wave PAW DFT, in periodic amorphous cells of about 72 metal atoms that a learned potential quenched and r²SCAN relaxed. r²SCAN found the structures, and the hybrids are single points there. DD-PBE0 has 1/ε∞ of exact exchange, and HISS is a double range-separated hybrid. \"HSE06, relaxed\" is no single point, but has each structure converged again in HSE06. The hybrids ran only at each cell's weightiest sites and saddles, of which there are mostly 10 to 25. The ionised vacancy's lowest site is the lowest of a search with a short anneal, net of any lasting gain that was found in the glass, and without changes that span the cell, which can lie lower. A neutral form counts only if it keeps its electrons, though one that gives them to the conduction band may lie lower. The methods share their cells, so they can agree on a difference that is only the cells' scatter, and the margin is only about one standard error of a difference. D is the diffusivity of one defect of charge +2 on a cell's network of hops, and the barrier is that of the lowest way across it. D is the vacancy's, as the net flow of O that it carries, and not a tracer's. D at the edge is for the Fermi level at the conduction edge, if the ionised vacancy freely becomes the cell's lowest neutral one, which is assumed not to move. That one's hops would raise it, and a lower neutral form would lower it. It leaves out the charge +1, and the change in vibrations between those two. We found no measured barrier or rate that is known to be this defect's, so these values are unchecked. Models of films' anneals and transistors' drift that were built on like calculations have missed their tests against measurements."], "members": [{"member": "5.84 g/cm³, cooled at 10 K/ps", "note": "8 cells have it, and the standard error is about 0.4.", "r²SCAN": -13.0, "HSE06": -13.5, "DD-PBE0": -13.6, "HISS": -14.9, "HSE06, relaxed": -13.4}, {"member": "5.53 g/cm³, cooled at 10 K/ps", "note": "8 cells have it, and the standard error is about 0.6.", "r²SCAN": -13.8, "HSE06": -13.8, "DD-PBE0": -14.0, "HISS": -15.1, "HSE06, relaxed": -13.9}, {"member": "5.24 g/cm³, cooled at 10 K/ps", "note": "8 cells have it, and the standard error is about 0.7.", "r²SCAN": -14.8, "HSE06": -15.6, "DD-PBE0": -16.0, "HSE06, relaxed": -15.6}, {"member": "4.75 g/cm³, cooled at 10 K/ps", "note": "8 cells have it, and the standard error is about 0.5.", "HSE06": -15.2, "DD-PBE0": -16.0, "HSE06, relaxed": -15.2}]}, {"quantity": "the mean over cells of log10 of D at the edge, in cm²/s, at 300 °C", "methods_and_checks": ["Plane-wave PAW DFT, in periodic amorphous cells of about 72 metal atoms that a learned potential quenched and r²SCAN relaxed. r²SCAN found the structures, and the hybrids are single points there. DD-PBE0 has 1/ε∞ of exact exchange, and HISS is a double range-separated hybrid. \"HSE06, relaxed\" is no single point, but has each structure converged again in HSE06. The hybrids ran only at each cell's weightiest sites and saddles, of which there are mostly 10 to 25. The ionised vacancy's lowest site is the lowest of a search with a short anneal, net of any lasting gain that was found in the glass, and without changes that span the cell, which can lie lower. A neutral form counts only if it keeps its electrons, though one that gives them to the conduction band may lie lower. The methods share their cells, so they can agree on a difference that is only the cells' scatter, and the margin is only about one standard error of a difference. D is the diffusivity of one defect of charge +2 on a cell's network of hops, and the barrier is that of the lowest way across it. D is the vacancy's, as the net flow of O that it carries, and not a tracer's. D at the edge is for the Fermi level at the conduction edge, if the ionised vacancy freely becomes the cell's lowest neutral one, which is assumed not to move. That one's hops would raise it, and a lower neutral form would lower it. It leaves out the charge +1, and the change in vibrations between those two. We found no measured barrier or rate that is known to be this defect's, so these values are unchecked. Models of films' anneals and transistors' drift that were built on like calculations have missed their tests against measurements."], "members": [{"member": "5.84 g/cm³, cooled at 10 K/ps", "note": "8 cells have it, and the standard error is about 0.6.", "r²SCAN": -13.0, "HSE06": -13.5, "HSE06, relaxed": -13.4}, {"member": "5.53 g/cm³, cooled at 10 K/ps", "note": "8 cells have it, and the standard error is about 0.6.", "r²SCAN": -13.8}, {"member": "5.24 g/cm³, cooled at 10 K/ps", "note": "8 cells have it, and the standard error is about 0.6.", "r²SCAN": -14.8}, {"member": "4.75 g/cm³, cooled at 10 K/ps", "note": "8 cells have it, and the standard error is about 0.6."}]}]}